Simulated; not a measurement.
{"guest": "I", "face": "Ti(0001)", "about": "I in place of Ti, from the face inwards. That bears on whether it gathers at the face of a growing film of Ti, or is buried in it.", "method": "Plane-wave PAW DFT in VASP 6.6.1, with its usual datasets at 450 eV. rev-vdW-DF2 made the structures, from the proposals of the learned potential PET-MAD. RPBE, BEEF-vdW and r²SCAN+rVV10 are single points on those, with all lengths scaled to each one's own lattice. The face is an ideal one, in a small cell with no other defect, and energies are electronic unless they say otherwise. The slab is Ti42, 11.5 Å thick with its lowest 14 atoms held, in a cell of 0.51 nm² by 25 Å. Its k-mesh is 3×3 for structures and 5×5 for energies, which are extrapolated from a Gaussian smearing of 0.2 eV, and have a dipole correction. The slab's runs have no spin, and each state was tested for a magnet from one start in rev-vdW-DF2. Against rev-vdW-DF2's, lengths are +1.8% in RPBE, +0.7% in BEEF-vdW, +0.6% in r²SCAN+rVV10. The guest is counted from HI less ½ H2, in the gas, and the atom that it replaces from solid Ti.", "search": "One Ti atom was replaced in each of 3 of its planes. At each site, PET-MAD relaxed 32 starts up to 1.5 Å off the site, and DFT the lowest one or two that stayed within 2.4 Å of it and left the other atoms on theirs. Any structure in which whole planes of the film had slid was set aside, even if lower, since these values are for the unfaulted film. The guest may be lower between the atoms, on top of the face, or where a neighbour has filled the site, none of which is sought here, and nor is any barrier.", "known_errors": ["Our check against measurements, mostly quoted ones, had only lone atoms in pure metals, with no halogen and only two on a lattice site. It added the interstitials' zero-point energies. For the deepest H's energy against the enthalpy of solution in the bulk, in 14 cases (H), rev-vdW-DF2 was off by a mean 0.11 eV (24% of their mean size), and by 21% in the changes between them, which met our mark. The first figure is 42% in RPBE, 52% in BEEF-vdW and 23% in r²SCAN+rVV10. For the face's state against the deepest, beside the enthalpy of segregation, in 15 cases (C, S, Si and H), rev-vdW-DF2 was off by a mean 0.29 eV (23% of their mean size), and by 56% in the changes between them, which missed our mark. The first figure is 25% in RPBE, 25% in BEEF-vdW and 30% in r²SCAN+rVV10. Those on a lattice site were off by 0.70 eV (50%) and 0.75 eV (79%), against measurements that we had marked beforehand as weak.", "In random samples, the differences between a case's states and tops moved by a mean 0.01 eV (1% of their mean size) and at most 0.10 eV, in 174 cases, with two more k-points each way in rev-vdW-DF2. Lone atoms' formation energies then moved by a mean 0.01 eV (1% of their mean size) and at most 0.14 eV, in 171 cases. The Bader charges' grid wasn't tested.", "Our DFT code, a second code with its own datasets, differed on the energies between states and tops by a mean 0.02 eV (1% of their mean size) and at most 0.14 eV, in 122 cases, and in r²SCAN+rVV10 by a mean 0.02 eV (1% of their mean size) and at most 0.15 eV, in 122 cases. It didn't repeat the formation energies.", "On lattice sites, a larger slab moved those differences in rev-vdW-DF2 by a mean 0.11 eV (13% of their mean size) and at most 0.53 eV, in 18 cases, and the formation energies by a mean 0.09 eV (5% of their mean size) and at most 0.59 eV, in 20 cases.", "Between the atoms, a larger slab moved those differences in rev-vdW-DF2 by a mean 0.08 eV (4% of their mean size) and at most 0.37 eV, in 9 cases, and the formation energies by a mean 0.05 eV (4% of their mean size) and at most 0.20 eV, in 9 cases.", "With three times the starts, on the same potential, 1 of 119 states and 1 of 15 tops were new or over 0.05 eV lower."], "sites": [{"site_under_the_outermost_atoms_Å": 0.0, "the_guest_lies": "beside or over the vacancy, rather than in it", "formation_energy_eV": {"rev-vdW-DF2": -2.36, "RPBE": -1.74, "BEEF-vdW": -2.14, "r²SCAN+rVV10": -2.45, "range": "0.71 eV, 33% of their mean size", "signs": "agree"}, "energy_over_that_at_4.5_Å_eV": {"rev-vdW-DF2": -2.57, "RPBE": -2.81, "BEEF-vdW": -2.83, "r²SCAN+rVV10": -2.87, "range": "0.30 eV, 11% of their mean size", "signs": "agree"}, "in_rev-vdW-DF2": {"move_off_the_site_Å": 1.32, "height_over_the_clean_face's_outermost_atoms_Å": 1.32, "nearest_neighbours_Å": {"Ti": [3.21, 3.21, 3.23, 3.24, 3.25, 3.25, 3.88, 3.88, 3.9]}, "bader_charge_e": -0.74, "largest_move_of_a_film_atom_Å": 0.12, "it_and_its_neighbours_Å": "I 0.00 0.00 1.32; Ti -2.75 -0.95 -0.04; Ti -2.19 1.93 -0.02; Ti 0.59 2.87 -0.04; Ti -0.56 -2.90 -0.02; Ti 2.22 -1.94 -0.04; Ti 2.81 0.94 -0.02; Ti -1.10 -1.30 -2.17; Ti -0.54 1.61 -2.17; Ti 1.70 -0.33 -2.17"}}, {"site_under_the_outermost_atoms_Å": 2.2, "the_guest_lies": "in the site", "formation_energy_eV": {"rev-vdW-DF2": 0.83, "RPBE": 1.66, "BEEF-vdW": 1.28, "r²SCAN+rVV10": 0.98, "range": "0.83 eV, 70% of their mean size", "signs": "agree"}, "energy_over_that_at_4.5_Å_eV": {"rev-vdW-DF2": 0.63, "RPBE": 0.58, "BEEF-vdW": 0.59, "r²SCAN+rVV10": 0.57, "range": "0.06 eV, 10% of their mean size", "signs": "agree"}, "in_rev-vdW-DF2": {"move_off_the_site_Å": 0.11, "height_over_the_clean_face's_outermost_atoms_Å": -2.27, "nearest_neighbours_Å": {"Ti": [2.86, 2.86, 2.86, 2.88, 2.88, 2.89, 2.93, 2.93, 2.94, 3.0, 3.0, 3.0]}, "bader_charge_e": -1.29, "largest_move_of_a_film_atom_Å": 0.17, "it_and_its_neighbours_Å": "I 0.00 0.00 -2.27; Ti 0.51 -1.58 0.05; Ti 1.11 1.23 0.05; Ti -1.63 0.36 0.06; Ti 1.13 1.30 -4.58; Ti -1.69 0.33 -4.58; Ti 0.56 -1.63 -4.58; Ti -2.76 -0.98 -2.10; Ti 2.24 -1.89 -2.11; Ti 0.52 2.88 -2.11; Ti -0.61 -2.93 -2.08; Ti -2.23 2.00 -2.08; Ti 2.84 0.94 -2.07"}}, {"site_under_the_outermost_atoms_Å": 4.5, "the_guest_lies": "in the site", "formation_energy_eV": {"rev-vdW-DF2": 0.2, "RPBE": 1.08, "BEEF-vdW": 0.69, "r²SCAN+rVV10": 0.42, "range": "0.88 eV, 147% of their mean size", "signs": "agree"}, "in_rev-vdW-DF2": {"move_off_the_site_Å": 0.08, "height_over_the_clean_face's_outermost_atoms_Å": -4.45, "nearest_neighbours_Å": {"Ti": [2.94, 2.94, 2.94, 2.94, 2.95, 2.95, 2.96, 2.96, 2.96, 2.98, 2.98, 2.98]}, "bader_charge_e": -1.27, "largest_move_of_a_film_atom_Å": 0.13, "it_and_its_neighbours_Å": "I 0.00 0.00 -4.45; Ti 1.68 -0.33 -2.05; Ti -0.56 1.62 -2.05; Ti -1.12 -1.29 -2.05; Ti 1.68 -0.31 -6.84; Ti -1.11 -1.30 -6.84; Ti -0.57 1.61 -6.84; Ti -2.25 1.92 -4.48; Ti -0.54 -2.91 -4.48; Ti 2.79 0.99 -4.48; Ti -2.83 -0.93 -4.51; Ti 0.61 2.91 -4.51; Ti 2.22 -1.98 -4.51"}}], "doubts": ["Some of these results are doubtful; see the notes after them."], "notes_on_the_results": {"doubts": ["The clean slab is 0.02 eV lower with spin in rev-vdW-DF2, with a moment of 5.1 μB. Every method's energy includes that gain, and the structure wasn't relaxed with it.", "The state at 0.0 Å isn't the lowest that was found. A structure with one of the film's atoms moved by over 1.5 Å lies 0.18 eV lower, in rev-vdW-DF2 on the structures' mesh, and such structures weren't sought for themselves.", "The state at 2.2 Å is 0.02 eV lower with spin in rev-vdW-DF2, with a moment of 6.0 μB. Every method's energy includes that gain, and the structure wasn't relaxed with it.", "The state at 4.5 Å is 0.02 eV lower with spin in rev-vdW-DF2, with a moment of 5.7 μB. Every method's energy includes that gain, and the structure wasn't relaxed with it."]}, "run_times": ["rev-vdW-DF2 single points on a crystal at several volumes in VASP (2 atoms): 539 s on 16 vCPUs (AMD EPYC).", "RPBE single points on a crystal at several volumes in VASP (2 atoms): 63 s on 16 vCPUs (AMD EPYC).", "BEEF-vdW single points on a crystal at several volumes in VASP (2 atoms): 542 s on 16 vCPUs (AMD EPYC).", "r²SCAN+rVV10 single points on a crystal at several volumes in VASP (2 atoms): 160 s on 16 vCPUs (AMD EPYC).", "a search with the learned potential PET-MAD, 4 runs (42 atoms): 29 to 76 s each on 16 vCPUs (AMD EPYC).", "rev-vdW-DF2 relaxation of a slab in VASP, with the learned potential PET-MAD choosing the steps, 7 runs (42 atoms): 1,346 to 2,196 s each on 16 vCPUs (AMD EPYC, Intel Xeon).", "rev-vdW-DF2 single point on a slab in VASP, with Bader's charges by critic2, 4 runs (42 atoms): 1,569 to 3,262 s each on 16 vCPUs (AMD EPYC, Intel Xeon).", "RPBE, BEEF-vdW and r²SCAN+rVV10 single points on a slab in VASP, 4 runs (42 atoms): 5,395 to 7,223 s each on 16 vCPUs (AMD EPYC, Intel Xeon).", "rev-vdW-DF2 test for spin in VASP, 4 runs (42 atoms): 6,817 to 12,867 s each on 16 vCPUs (AMD EPYC, Intel Xeon).", "rev-vdW-DF2 relaxation of a molecule, and its single points in four functionals, in VASP, 2 runs (2 atoms): 132 to 291 s each on 16 vCPUs (AMD EPYC, Intel Xeon)."]}